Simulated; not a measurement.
{"material": "Pbcn Mo₂C(101) on R-3m Y₂C(0001)", "family": "joints between two conductors", "design": {"substrate": "Y2C", "film": "Mo2C", "fit": 1}, "method": "One abrupt interface between two stoichiometric slabs in vacuum, at 0 K, with the film strained to the substrate. Indices are on the axes of each space group's standard setting. Each crystal was relaxed beforehand in r²SCAN+rVV10 in VASP. The learned potential PET-MAD ranked its faces and endings, and with D3 chose the arrangement, and but for magnetic metals and some other magnets set the film's thinning and inner displacements and each slab's far face, which DFT holds as they are. r²SCAN+rVV10 in our DFT code (PAW, 480 eV, dipole correction) relaxed up to 6 Å on each side of the interface, and the same atoms of each slab alone, for up to three pairs of endings. The values are those of the pair with the highest work of separation less the cost of its two cuts, which is the potential's less what the bare slabs gain in DFT.", "check_against_measurements": {"summary": "The works were compared with published values for 30 pairs. The 6 pairs of solid elements, whose values rest on estimated surface energies, were 0.27 J/m² off (root mean square), but the 24 of a metal on a carbide, nitride or boride, mostly measured as liquid drops and then raised by 28% (the median by which the solid metals' calculated surface energies exceed their liquids' measured surface tensions), were 1.3 J/m² too high on average, and their differences hardly beat predicting none (1.15 against 1.26 J/m²). The work functions of 41 faces, nearly all of elements, were 0.31 eV off, and 0.11 eV too low on average. Works between other compounds, and the distance, are unchecked. About a fifth of the library was added after this comparison: most of its magnets, ordered alloys and semimetals, every crystal of over 24 atoms, and those with Pr, Nd or a noble gas.", "properties": {"work of separation": {"bar": "missed, with an error in a change of 1.18 J/m², against a bar of 0.45 and 1.44 for predicting no change", "least_change_taken_as_resolved": "1.45 J/m²"}, "contact potential": {"bar": "missed, with an error in a change of 0.41 eV, against a bar of 0.30 and 0.82 for predicting no change", "least_change_taken_as_resolved": "0.45 eV"}}}, "warnings": ["Nothing tests how far the two crystals would react in time, or whether this interface could be grown. Other faces, endings or oxygen contents can give very different values."], "substrate": {"formula": "Y2C", "space_group": "R-3m", "lattice_lengths_A": [3.61, 3.61, 18.305], "face": "(0001)", "cells_in_the_ending": 1, "outer_planes_before_relaxing": "Y, C at 1.3 Å, Y at 2.7 Å", "on_the_relaxed_bare_face": "each element's outermost atom lies at a depth of 0.0 Å for Y and 1.2 Å for C", "bare_work_function_eV": 4.0}, "film": {"formula": "Mo2C", "space_group": "Pbcn", "lattice_lengths_A": [4.721, 6.046, 5.207], "face": "(101)", "cells_in_the_ending": 1, "outer_planes_before_relaxing": "Mo₂C₂, Mo₂ at 0.6 Å, Mo₂C₂ at 1.9 Å, Mo₂ at 2.3 Å", "on_the_relaxed_bare_face": "each element's outermost atom lies at a depth of 0.0 Å for C and 0.1 Å for Mo", "note": "The lattice lengths are the unstrained crystal's, and the bare levels the strained film's.", "bare_work_function_eV": 4.26}, "fit": "1 cell of Mo₂C(101) on 4 of Y₂C(0001), with [010] along [10-10], in 45.1 Å² and 66 atoms; the film is strained by +3.4% and +2.7% in the plane and −2.3% along its normal", "values": {"work_of_separation_J_per_m2": 3.09, "shortest_distance_across_A": 2.49, "contact_potential_eV": 0.26}, "standard_errors": {"work_of_separation_J_per_m2": 0.03, "contact_potential_eV": 0.12, "shortest_distance_across_A": 0.02}, "definitions": {"work_of_separation_J_per_m2": "The energy to part the interface into two relaxed slabs, with the film still strained.", "shortest_distance_across_A": "The shortest distance between an atom of the substrate and one of the film.", "contact_potential_eV": "The film's work function less the substrate's, on the bare faces that join.", "standard_errors": "Rough allowances for tied endings, a field in a slab, charge in r²SCAN's bands or a semimetal's gap on the k-mesh. They aren't statistical, and leave out the method's own error."}, "search": ["the learned potential PET-MAD, with D3's dispersion, relaxed 48 placings of 3 pairs of endings, and has a work of separation of 3.19 J/m² for this one", "Y₂C ends, before relaxing and in one cell of its face, in Y, C at 1.3 Å, Y at 2.7 Å", "Mo₂C ends, before relaxing and in one cell of its face, in Mo₂C₂, Mo₂ at 0.6 Å, Mo₂C₂ at 1.9 Å, Mo₂ at 2.3 Å"], "other_endings": ["in the same DFT with Mo₂C ending in Mo, Mo₂C₂ at 1.3 Å, Mo₂ at 1.7 Å, Mo₂C₂ at 3.1 Å (the cut goes through a plane of Mo₂C₂, and leaves it partly filled, with Mo), which ranks 0.05 J/m² behind: contact potential +0.02 eV and work of separation 3.15 J/m², with a bare work function of 4.02 eV for Mo₂C and Mo–C nearest across (its joined cell's furthest atom, of Mo, moved 0.65 Å)", "in the same DFT with Mo₂C ending in MoC₂, Mo₂ at 0.5 Å, Mo₂C₂ at 1.9 Å, Mo₂ at 2.3 Å (the cut goes through a plane of Mo₂C₂, and leaves it partly filled, with MoC₂), which ranks 0.17 J/m² behind: contact potential +0.46 eV and work of separation 3.05 J/m², with a bare work function of 4.46 eV for Mo₂C and C–Y nearest across (its joined cell's furthest atom, of Mo, moved 0.49 Å)", "another pair of endings ties with the first, in this ranking or in the potential's alone, so its values could have come first"], "bonding": "shortest distance across 2.49 Å (C–Y, the film's atom first); contacts within 1.17 times their covalent radii and 0.7 Å of both atoms' shortest: C–Y 6.6 per nm² at 2.49–2.76 Å, Mo–Y 11.1 per nm² at 2.96–3.31 Å", "structure": {"cell_A": [[0.0, 6.253, 0.0], [-7.22, 0.0, 0.0], [0.0, 0.0, 35.84]], "symbols": "Y C Y Y C Y Y C Y Y C Y Y C Y Y C Y Y C Y Y C Y Mo Mo C C Mo Mo Mo Mo C C Mo Mo Mo Mo C C Mo Mo Mo Mo C C Mo Mo Mo Mo C C Mo Mo Mo Mo C C Mo Mo Mo Mo C C Mo Mo", "substrate_atoms": 24, "positions_from_the_learned_potential_A": [[-3.59, 2.1, 7.13], [-1.79, 1.06, 8.42], [-3.59, 0.01, 9.81], [-1.76, 1.02, 13.25], [-3.6, 0.03, 14.39], [-3.67, 2.06, 15.84], [-5.4, 5.22, 7.13], [-3.6, 4.18, 8.42], [-5.4, 3.14, 9.81], [-3.53, 4.17, 13.23], [-5.39, 3.13, 14.49], [-5.21, 5.23, 15.83], [-7.2, 2.1, 7.13], [-5.4, 1.06, 8.42], [-7.2, 0.01, 9.81], [-5.45, 1.05, 13.2], [-7.2, 6.24, 14.55], [-0.14, 2.01, 16.02], [-1.79, 5.22, 7.13], [-7.21, 4.18, 8.42], [-1.79, 3.14, 9.81], [-7.2, 4.16, 13.29], [-1.79, 3.11, 14.57], [-1.58, 5.16, 16.16], [-0.82, 3.52, 28.6], [-0.57, 0.5, 28.44], [-2.13, 1.92, 28.71], [-5.73, 0.46, 28.4], [-3.66, 0.61, 28.07], [-3.41, 3.45, 27.95], [-5.79, 2.13, 27.1], [-5.81, 5.19, 26.99], [-0.1, 3.65, 26.77], [-3.7, 5.2, 26.79], [-1.57, 5.26, 26.56], [-1.57, 2.02, 26.47], [-3.91, 3.6, 25.35], [-3.83, 0.52, 25.32], [-5.36, 2.04, 25.08], [-1.73, 0.47, 25.02], [-6.81, 0.47, 24.79], [-6.79, 3.61, 24.76], [-1.89, 2.06, 23.65], [-1.86, 5.19, 23.6], [-3.35, 3.62, 23.35], [-6.97, 5.19, 23.35], [-4.85, 5.17, 23.1], [-4.82, 2.06, 23.06], [-7.15, 3.6, 21.94], [-7.11, 0.47, 21.88], [-1.36, 2.03, 21.62], [-4.98, 0.47, 21.69], [-2.86, 0.48, 21.41], [-2.82, 3.61, 21.35], [-5.13, 2.05, 20.28], [-5.11, 5.22, 20.2], [-6.64, 3.63, 19.96], [-2.99, 5.19, 19.91], [-0.88, 5.19, 19.63], [-0.95, 2.11, 19.57], [-3.21, 3.48, 18.69], [-3.07, 0.57, 18.62], [-4.62, 1.96, 18.14], [-1.02, 0.5, 18.12], [-6.16, 0.5, 18.28], [-5.93, 3.61, 18.13]], "relaxed_positions_A": [[-3.59, 2.1, 7.13], [-1.79, 1.06, 8.42], [-3.59, 0.01, 9.81], [-1.78, 1.0, 13.26], [-3.61, -0.0, 14.44], [-3.69, 2.06, 15.84], [-5.4, 5.22, 7.13], [-3.6, 4.18, 8.42], [-5.4, 3.14, 9.81], [-3.54, 4.15, 13.22], [-5.38, 3.11, 14.44], [-5.27, 5.21, 15.82], [-7.2, 2.1, 7.13], [-5.4, 1.06, 8.42], [-7.2, 0.01, 9.81], [-5.44, 1.02, 13.2], [-7.22, 6.22, 14.51], [-0.12, 2.01, 16.0], [-1.79, 5.22, 7.13], [-7.21, 4.18, 8.42], [-1.79, 3.14, 9.81], [-7.22, 4.13, 13.28], [-1.8, 3.09, 14.57], [-1.62, 5.16, 16.13], [-0.83, 3.53, 28.66], [-0.58, 0.51, 28.51], [-2.13, 1.93, 28.78], [-5.74, 0.47, 28.46], [-3.67, 0.62, 28.13], [-3.42, 3.46, 28.01], [-5.8, 2.14, 27.17], [-5.82, 5.2, 27.06], [-0.11, 3.66, 26.83], [-3.71, 5.21, 26.85], [-1.58, 5.27, 26.62], [-1.58, 2.03, 26.54], [-3.92, 3.61, 25.42], [-3.84, 0.53, 25.38], [-5.37, 2.06, 25.14], [-1.74, 0.48, 25.08], [-6.82, 0.48, 24.86], [-6.79, 3.62, 24.83], [-1.9, 2.08, 23.71], [-1.87, 5.2, 23.67], [-3.36, 3.63, 23.42], [-6.97, 5.2, 23.42], [-4.85, 5.18, 23.16], [-4.83, 2.07, 23.12], [-7.14, 3.59, 22.02], [-7.11, 0.5, 21.97], [-1.37, 2.05, 21.64], [-4.96, 0.47, 21.73], [-2.84, 0.48, 21.46], [-2.83, 3.6, 21.39], [-5.11, 2.07, 20.35], [-5.09, 5.23, 20.26], [-6.62, 3.66, 20.05], [-2.98, 5.22, 19.97], [-0.86, 5.23, 19.7], [-0.92, 2.15, 19.59], [-3.2, 3.47, 18.74], [-3.04, 0.56, 18.62], [-4.6, 1.94, 18.15], [-1.01, 0.49, 18.13], [-6.15, 0.51, 18.35], [-5.9, 3.58, 18.21]], "largest_force_eV_per_A": 0.057}, "run_times": ["structure search with the learned potential PET-MAD and D3 (66 atoms): 111 s on 16 vCPUs (AMD EPYC).", "r²SCAN+rVV10 relaxation of a slab in our DFT code, 6 runs (42 to 66 atoms): 51 to 176 s each on 16 vCPUs (AMD EPYC, Intel Xeon).", "r²SCAN+rVV10 single point of a slab in our DFT code, 6 runs (42 to 66 atoms): 46 to 209 s each on 16 vCPUs (Intel Xeon).", "r²SCAN+rVV10 relaxation of a slab in our DFT code (24 atoms): 87 s on 16 vCPUs (Intel Xeon).", "r²SCAN+rVV10 single point of a slab in our DFT code (24 atoms): 71 s on 16 vCPUs (Intel Xeon)."]}